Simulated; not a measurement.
{"title": "HF turning OH into H₂O, on bare rutile GeO₂(110) (after 1 HF)", "sort": "an anion's removal by an acid", "process": "chemical etching, by neutral molecules or atoms in a vacuum, with no ions, light or solvent", "equation": "*Ge + *OH + HF(g) → *Ge–F + H₂O(g)", "notation": "A star marks an atom that is bound to the rest of the solid, a dot a dangling bond, and (g) one molecule or atom in the gas. A cation is written with every halogen that touches it, shared ones included, and without its other anions, so that isn't its valence.", "surface": "bare rutile GeO₂(110). The surface had already been through *Ge + *O + HF(g) → *Ge–F + *O–H. Each earlier step gave the lowest such product that a search found, whatever its barrier.", "molecules": ["HF, hydrogen fluoride"], "series": [{"series": "A molecule parts over two of the surface's atoms (the etchant: HF; the proton's relay: none; the earlier steps: 1 × HF on one anion; the atoms to which its halves are drawn: a cation and OH)", "what_changes": "the surface and its site", "here": "bare rutile GeO₂(110); Ge and OH"}, {"series": "A molecule parts over two of the surface's atoms (the etchant: HX; the proton's relay: none; the surface: bare rutile GeO₂(110); the earlier steps: 1 × HX on one O; the atoms to which its halves are drawn: Ge and OH)", "what_changes": "the halogen X", "here": "F"}], "method": {"slab": "The slab was cut from the bulk crystal, with 4 trilayers, of which the lowest 2 are held. Its back is bare and relaxed. For this record DFT relaxed all but the 72 held atoms of the slab's 146 (Ge₄₈HO₉₆F), in a periodic cell of 10.62 by 10.62 Å at 72° (1.07 nm²) that is 27.5 Å high.", "dft": "Plane-wave PAW DFT, with a cutoff of 570 eV (around which the plane waves fade out), the Γ point alone, Gaussian smearing of 0.01 eV and a dipole correction. Each gas is one molecule in a box, at the same cutoff. Structures were converged on r²SCAN+rVV10's own forces, to 0.03 eV/Å unless a doubt says otherwise, by our optimiser, in which a learned potential only chooses the next point. Each energy is then a single point with a search for lower electronic states, magnetic ones included. The values in HSE06-D3(BJ), rev-vdW-DF2, RPBE and ωB97M-V are such single points on r²SCAN+rVV10's structures, and not those methods' own minima or saddles. RPBE has no dispersion term, so can put a state that dispersion binds, as it does a large adsorbed molecule, far too high.", "search": "Paths were searched with the potential PET-MAD (PET-MAD-S 1.6, learned from r²SCAN without spin), with D3(BJ) added. From 3 choices of reacting atoms it relaxed 97 poses with the bonds half made, tried to climb from 3 of them to saddles, and drove the bonds from 10 other starts, and found 8 paths, repeats included. The choices were of these sorts: over two bonded atoms; over two atoms that aren't bonded. 2 of the lowest paths were then tried in DFT. The record gives one that runs downhill from the gas if there is one, and otherwise the lowest, preferring those without side reactions. Each saddle has a negative curvature in DFT, and was followed down on both sides. A lower path, or another reaction altogether, may exist. Any barrier between the gas and the path's start wasn't searched for in DFT. Beside those counts, a second search from 23 new starts, with another learned potential, offered DFT one further path. The lowest product was also sought by a second search, from new starts. DFT also relaxed an adsorbed form that an earlier search had met on this surface, for this step or another. That gave the adsorbed complex.", "zero_point_terms": "They are harmonic, from the vibrations of 20 atoms at and around the reacting bonds, with all the others held.", "warnings": "The optimiser's points go through the program's interface for dynamics, which can warn of a trajectory's energy whenever the search jumps to an unrelated structure. A real change of electronic state at a given structure shows against its single point, and is then listed as a doubt."}, "known_errors": ["This sort of step hasn't been checked against measurements. Where 17 saddles from the same search were set against experiments, mostly for small molecules on silicon and metals, r²SCAN+rVV10's energy from the gas was off by 0.38 eV on average (70% of their mean size), and too low in 16.", "In a random 44 steps with a whole barrier, a harder search from another seed moved that by a mean 0.04 eV (3%), and lowered no highest saddle by over 0.05 eV, but in two it found only a barrier 0.3 or 0.5 eV (5 or 48%) higher. Of eight with a partial or stray path, it lowered one by 1.05 eV (75% of those barriers' mean). Of 11 with no barrier, it gave a saddle in one. ", "Energies are electronic ones, extrapolated to no smearing, with no zero-point, thermal or entropy terms and no spin–orbit coupling. They hold for this slab and coverage, and the slab's size wasn't varied for this case.", "A surface that earlier steps prepared may not be in its lowest form. "], "doubts": ["Binding on this face changes with the number of layers. On the bare slab, split water is bound about 0.1 eV (7%) more weakly than with five or six."], "reacting_bonds": {"mechanism_searched": "The molecule's F goes to Ge. Its H goes to OH, which leaves as H₂O.", "site_and_mechanism": "over two atoms that aren't bonded", "bonds_to_form": ["Ge115–F147", "O139–H148"], "bonds_to_break": ["F147–H148"], "bonds_free_to_break_or_stay": ["O139–Ge121", "O139–Ge126"]}, "outcome": "One saddle was found on the path. The step's largest rise is from the adsorbed complex to the products apart.", "values": [{"quantity": "barrier", "definition": "The energy of the saddle less that of the adsorbed complex. The path itself starts 0.29 eV above the latter, and no barrier between those two was calculated.", "eV": {"r²SCAN+rVV10": 0.39, "HSE06-D3(BJ)": 0.39, "rev-vdW-DF2": 0.35, "RPBE": 0.34, "ωB97M-V": 0.45}, "agreement": "The slab's 4 methods with dispersion span 0.10 eV, or 26% of r²SCAN+rVV10's value.", "zero_point_term_to_add_eV": {"r²SCAN+rVV10": -0.06}}, {"quantity": "saddle's energy from the gas", "definition": "The energy of the saddle less that of the reactants apart. It's negative where the saddle lies below the gas's level.", "eV": {"r²SCAN+rVV10": -0.55, "HSE06-D3(BJ)": -0.38, "rev-vdW-DF2": -0.39, "RPBE": 0.09, "ωB97M-V": -0.42}, "agreement": "The slab's 4 methods with dispersion agree on the sign, and span 0.17 eV, or 31% of r²SCAN+rVV10's value. RPBE, without dispersion, has the opposite sign to r²SCAN+rVV10.", "zero_point_term_to_add_eV": {"r²SCAN+rVV10": 0.02}}, {"quantity": "reverse barrier", "definition": "The energy of the saddle less that of the path's end.", "eV": {"r²SCAN+rVV10": 0.09, "HSE06-D3(BJ)": 0.12, "rev-vdW-DF2": 0.06, "RPBE": 0.1, "ωB97M-V": 0.17}, "agreement": "The slab's 4 methods with dispersion span 0.11 eV.", "zero_point_term_to_add_eV": {"r²SCAN+rVV10": -0.09}}, {"quantity": "largest rise", "definition": "Each method's own largest rise from one state to a later one, between the reactants and the products, among the states that it calculated. In r²SCAN+rVV10 it's from the adsorbed complex to the products apart. In r²SCAN+rVV10 its surface after the step lies 1.26 eV above the lowest product found, so a better way to the gas may need up to that much less.", "eV": {"r²SCAN+rVV10": 2.45, "HSE06-D3(BJ)": 2.26, "rev-vdW-DF2": 2.18, "RPBE": 1.4, "ωB97M-V": 2.42}, "agreement": "The slab's 4 methods with dispersion span 0.27 eV, or 11% of r²SCAN+rVV10's value.", "zero_point_term_to_add_eV": {"r²SCAN+rVV10": -0.1}}, {"quantity": "adsorption energy", "definition": "The energy of the adsorbed complex less that of the reactants apart. It's negative where the gas binds, before it reacts. Only places near the reacting sites were searched.", "eV": {"r²SCAN+rVV10": -0.94, "HSE06-D3(BJ)": -0.77, "rev-vdW-DF2": -0.74, "RPBE": -0.25, "ωB97M-V": -0.87}, "agreement": "The slab's 4 methods with dispersion agree on the sign, and span 0.20 eV, or 21% of r²SCAN+rVV10's value. RPBE, without dispersion, has the same sign as r²SCAN+rVV10.", "zero_point_term_to_add_eV": {"r²SCAN+rVV10": 0.08}}, {"quantity": "reaction energy", "definition": "The energy of the products apart less that of the reactants apart. It's negative where the step releases energy. The surface after was relaxed from this path's end, and may not be in its lowest form.", "eV": {"r²SCAN+rVV10": 1.52, "HSE06-D3(BJ)": 1.48, "rev-vdW-DF2": 1.44, "RPBE": 1.15, "ωB97M-V": 1.54}, "agreement": "The slab's 4 methods with dispersion agree on the sign, and span 0.10 eV, or 7% of r²SCAN+rVV10's value. RPBE, without dispersion, has the same sign as r²SCAN+rVV10.", "zero_point_term_to_add_eV": {"r²SCAN+rVV10": -0.02}}, {"quantity": "reaction energy to the lowest product found", "definition": "The same equation's energy, to the lowest product of a separate search over sites and conformers, which a learned potential proposed and DFT relaxed. No path to that product was calculated. This case's series take this value. Its route or site: over two bonded atoms. In it Ge121 is bonded to O140, O110, O130, O109, O133 and F147; Ge126 is bonded to O144, O114, O129, O109, O138 and F147; F147 is bonded to Ge121 and Ge126.", "eV": {"r²SCAN+rVV10": 0.26, "HSE06-D3(BJ)": 0.33, "rev-vdW-DF2": 0.26, "RPBE": 0.09, "ωB97M-V": 0.3}, "agreement": "The slab's 4 methods with dispersion agree on the sign, and span 0.07 eV, or 27% of r²SCAN+rVV10's value. RPBE, without dispersion, has the same sign as r²SCAN+rVV10."}, {"quantity": "reaction energy before anything leaves", "definition": "The energy of the path's end less that of the reactants apart.", "eV": {"r²SCAN+rVV10": -0.64, "HSE06-D3(BJ)": -0.5, "rev-vdW-DF2": -0.45, "RPBE": 0.0, "ωB97M-V": -0.59}, "agreement": "The slab's 4 methods with dispersion agree on the sign, and span 0.19 eV, or 30% of r²SCAN+rVV10's value.", "zero_point_term_to_add_eV": {"r²SCAN+rVV10": 0.11}}, {"quantity": "desorption energy of what leaves", "definition": "The energy of the products apart less that of the path's end. It includes the surface's relaxation afterwards, and no barrier to it was searched for. In r²SCAN+rVV10 its surface after the step lies 1.26 eV above the lowest product found, so a better way to the gas may need up to that much less.", "eV": {"r²SCAN+rVV10": 2.16, "HSE06-D3(BJ)": 1.98, "rev-vdW-DF2": 1.9, "RPBE": 1.16, "ωB97M-V": 2.14}, "agreement": "The slab's 4 methods with dispersion agree on the sign, and span 0.26 eV, or 12% of r²SCAN+rVV10's value. RPBE, without dispersion, has the same sign as r²SCAN+rVV10.", "zero_point_term_to_add_eV": {"r²SCAN+rVV10": -0.13}}], "rate_constants": {"about": "log₁₀ of rates in s⁻¹ over one saddle at one site, by harmonic transition-state theory. Each takes its method's energies, and r²SCAN+rVV10's quantum vibrations of the atoms that the zero-point terms cover, with those under 50 cm⁻¹ raised to that. The spread is that of the methods with dispersion. It isn't the whole error, since tunnelling, other paths, anharmonic motion and the other atoms' entropy are left out. None is given where a barrier is too low for the theory, or from a molecule that the method binds by under 3kT. They haven't been checked against measurements, and aren't rates of growth or etching.", "tables": [{"of": "From the gas over the saddle. It's for a free site and an ideal gas at 1 Torr, and holds while adsorbed molecules mostly desorb again. None is given where they would mostly fill the site. The products lie above this saddle, so the whole step can be far slower.", "rates": [{"celsius": 600, "log10_per_second": {"r²SCAN+rVV10": null, "HSE06-D3(BJ)": 4.4, "rev-vdW-DF2": 4.5, "RPBE": 1.7, "ωB97M-V": 4.7}}]}, {"of": "From the adsorbed complex over the saddle. The molecule can desorb instead, so this doesn't rank gases by how readily they react. The products lie above this saddle, so the whole step can be far slower.", "rates": [{"celsius": 25, "log10_per_second": {"r²SCAN+rVV10": 7.0, "HSE06-D3(BJ)": 6.9, "rev-vdW-DF2": 7.6, "RPBE": 7.8, "ωB97M-V": 5.9}, "spread_in_decades": 1.7}, {"celsius": 250, "log10_per_second": {"r²SCAN+rVV10": 9.4, "HSE06-D3(BJ)": 9.3, "rev-vdW-DF2": 9.8, "RPBE": 9.8, "ωB97M-V": 8.8}, "spread_in_decades": 1.0}, {"celsius": 600, "log10_per_second": {"r²SCAN+rVV10": 10.7, "HSE06-D3(BJ)": 10.6, "rev-vdW-DF2": 10.9, "RPBE": null, "ωB97M-V": 10.3}, "spread_in_decades": 0.6}]}, {"of": "Backwards from the path's end over the saddle. The molecule can desorb instead, so this doesn't rank gases by how readily they react.", "rates": [{"celsius": 25, "log10_per_second": {"r²SCAN+rVV10": null, "HSE06-D3(BJ)": null, "rev-vdW-DF2": null, "RPBE": null, "ωB97M-V": 11.0}}, {"celsius": 250, "log10_per_second": {"r²SCAN+rVV10": null, "HSE06-D3(BJ)": null, "rev-vdW-DF2": null, "RPBE": null, "ωB97M-V": 11.6}}, {"celsius": 600, "log10_per_second": {"r²SCAN+rVV10": null, "HSE06-D3(BJ)": null, "rev-vdW-DF2": null, "RPBE": null, "ωB97M-V": 11.9}}]}]}, "states": {"about": "All of these are r²SCAN+rVV10's, unless a key names another method. An atom's number is its place in the cell, and a bonded neighbour is any atom within about 1.3 times the sum of the covalent radii, which at a saddle can be a mere contact. Energies count from the surface before the step, with any arriving gas far away. An imaginary wavenumber is from DFT's curvature along a direction that the optimiser's model gave, so its size is a lower limit. Stiff vibrations are the harmonic ones above 1300 cm⁻¹, of the atoms around the reacting bonds alone. A slab's gap and edges are those of the whole thin slab at its k-points, surface states and underside included, so they aren't the material's own. Where a molecule has no bound empty level, its LUMO is a state of its box. The dipole is the whole cell's, and is positive where its positive end is on top.", "in_order": [{"state": "the surface before the step", "is": "a minimum", "lengths_Å": {"O139–Ge121": 1.93, "O139–Ge126": 1.93}, "stiff_vibrations_per_cm": [3578], "bonded_neighbours_Å": {"Ge115": "O103 1.79, O127 1.86, O132 1.86, O138 1.87, O133 1.87", "Ge121": "O140 1.79, O130 1.89, O110 1.89, O139 1.93, O109 1.94, O133 1.94", "Ge126": "O144 1.79, O129 1.89, O114 1.89, O139 1.93, O109 1.94, O138 1.94", "O139": "H146 0.98, Ge126 1.93, Ge121 1.93"}, "bader_charges_e": {"Ge115": 2.53, "Ge121": 2.58, "Ge126": 2.58, "O139": -1.25}, "gap_eV": {"r²SCAN+rVV10": 2.35, "HSE06-D3(BJ)": 3.57}, "band_edges_from_the_vacuum_eV": {"r²SCAN+rVV10": {"highest_filled": -8.19, "lowest_empty": -5.84}, "HSE06-D3(BJ)": {"highest_filled": -9.07, "lowest_empty": -5.5}}, "dipole_e_Å": 0.05}, {"state": "the arriving gas", "is": "a molecule of HF", "lengths_Å": {"F147–H148": 0.92}, "stiff_vibrations_per_cm": [4095], "bonded_neighbours_Å": {"F147": "H148 0.92", "H148": "F147 0.92"}, "bader_charges_e": {"F147": -0.72, "H148": 0.72}, "homo_lumo_gap_eV": {"r²SCAN+rVV10": 9.73, "HSE06-D3(BJ)": 10.74}}, {"state": "the adsorbed complex", "is": "a minimum off the path, the lowest that was found with the gas whole, which may lie at another site", "energy_eV": -0.94, "lengths_Å": {"F147–H148": 1.0, "F147–Ge119": 2.07, "H148–F145": 1.44}, "stiff_vibrations_per_cm": [2605, 3722], "bonded_neighbours_Å": {"Ge119": "O136 1.85, O107 1.86, O130 1.87, O131 1.87, O137 1.88, F147 2.07", "F145": "Ge118 1.86", "F147": "H148 1.00, Ge119 2.07", "H148": "F147 1.00"}, "bader_charges_e": {"Ge119": 2.6, "F145": -0.75, "F147": -0.74, "H148": 0.75, "sum over the atoms from the gas": 0.01}, "gap_eV": {"r²SCAN+rVV10": 2.36, "HSE06-D3(BJ)": 3.59}, "dipole_e_Å": 0.21, "other_bonds_since_the_reactants": "Ge119–F147 formed"}, {"state": "the path's start", "is": "a minimum", "energy_eV": -0.65, "lengths_Å": {"Ge115–F147": 2.22, "O139–H148": 1.74, "F147–H148": 0.96, "O139–Ge121": 2.0, "O139–Ge126": 2.0}}, {"state": "the saddle", "is": "a saddle", "energy_eV": -0.55, "lengths_Å": {"Ge115–F147": 1.96, "O139–H148": 1.22, "F147–H148": 1.17, "O139–Ge121": 2.11, "O139–Ge126": 2.11}, "angles_deg": {"H148–F147–Ge115": 103, "F147–H148–O139": 166, "Ge121–O139–H148": 107, "Ge126–O139–H148": 107}, "imaginary_wavenumber_per_cm": 404, "stiff_vibrations_per_cm": [1607, 3657], "bonded_neighbours_Å": {"Ge115": "O127 1.86, O132 1.86, O103 1.89, O133 1.90, O138 1.90, F147 1.96", "Ge121": "O140 1.79, O110 1.84, O130 1.88, O133 1.89, O109 1.91, O139 2.11", "Ge126": "O144 1.79, O114 1.84, O129 1.88, O138 1.89, O109 1.91, O139 2.11", "O139": "H146 0.97, H148 1.22, Ge121 2.11, Ge126 2.11", "F147": "H148 1.17, Ge115 1.96", "H148": "F147 1.17, O139 1.22"}, "bader_charges_e": {"Ge115": 2.6, "Ge121": 2.57, "Ge126": 2.58, "O139": -1.25, "F147": -0.73, "H148": 0.69}, "gap_eV": {"r²SCAN+rVV10": 2.38, "HSE06-D3(BJ)": 3.6}, "dipole_e_Å": 0.13}, {"state": "the path's end", "is": "a minimum", "energy_eV": -0.64, "lengths_Å": {"Ge115–F147": 1.8, "O139–H148": 1.0, "F147–H148": 1.76, "O139–Ge121": 2.22, "O139–Ge126": 2.21}, "stiff_vibrations_per_cm": [1522, 3211, 3536], "bonded_neighbours_Å": {"Ge115": "F147 1.80, O127 1.87, O132 1.87, O138 1.91, O133 1.91, O103 1.96", "Ge121": "O140 1.78, O110 1.82, O130 1.87, O133 1.88, O109 1.91, O139 2.22", "Ge126": "O144 1.78, O114 1.82, O129 1.87, O138 1.88, O109 1.91, O139 2.21", "O139": "H146 0.98, H148 1.00, Ge126 2.21, Ge121 2.22", "F147": "Ge115 1.80", "H148": "O139 1.00"}, "bader_charges_e": {"Ge115": 2.62, "Ge121": 2.57, "Ge126": 2.57, "O139": -1.26, "F147": -0.74, "H148": 0.69}, "gap_eV": {"r²SCAN+rVV10": 2.38, "HSE06-D3(BJ)": 3.6}, "dipole_e_Å": 0.14}, {"state": "the surface after the step", "is": "a minimum", "lengths_Å": {"Ge115–F147": 1.73}, "bonded_neighbours_Å": {"Ge115": "F147 1.73, O132 1.88, O127 1.88, O133 1.93, O138 1.93, O103 2.01", "Ge121": "O140 1.77, O110 1.78, O109 1.86, O133 1.88, O130 1.88", "Ge126": "O144 1.77, O114 1.78, O109 1.86, O129 1.88, O138 1.88", "F147": "Ge115 1.73"}, "bader_charges_e": {"Ge115": 2.62, "Ge121": 2.53, "Ge126": 2.53, "F147": -0.72}, "gap_eV": {"r²SCAN+rVV10": 2.26, "HSE06-D3(BJ)": 3.49}, "band_edges_from_the_vacuum_eV": {"r²SCAN+rVV10": {"highest_filled": -8.79, "lowest_empty": -6.53}, "HSE06-D3(BJ)": {"highest_filled": -9.69, "lowest_empty": -6.2}}, "dipole_e_Å": -0.36}, {"state": "the leaving gas", "is": "a molecule of H₂O", "lengths_Å": {"O139–H148": 0.96}, "stiff_vibrations_per_cm": [1642, 3810, 3912], "bonded_neighbours_Å": {"O139": "H148 0.96, H146 0.96", "H148": "O139 0.96"}, "bader_charges_e": {"O139": -1.14, "H148": 0.57}, "homo_lumo_gap_eV": {"r²SCAN+rVV10": 7.22, "HSE06-D3(BJ)": 7.97}}]}, "structures": {"about": "Positions in Å of the reacting groups and the atoms that hold them, with the vacuum along +z. The minima and saddles are r²SCAN+rVV10's. The slab is periodic in its plane, so two bonded atoms may be printed a cell apart.", "the path's start": "O103 8.79 2.53 14.70; O109 10.61 0.00 15.53; O110 12.98 1.72 15.43; O114 8.24 -1.70 15.43; Ge115 8.80 2.51 16.54; Ge121 11.87 0.89 16.69; Ge126 9.38 -0.91 16.69; O127 9.31 4.27 16.80; O129 10.53 -2.41 16.64; O130 12.93 -0.67 16.64; O132 6.97 2.58 16.80; O133 10.68 2.38 16.67; O138 8.33 0.69 16.67; O139 10.59 0.04 17.97; O140 12.93 1.68 17.89; O144 8.29 -1.67 17.89; H146 11.04 -0.59 18.56; F147 9.09 2.11 18.71; H148 9.66 1.33 18.67", "the saddle": "O103 8.79 2.53 14.73; O109 10.63 -0.02 15.55; O110 13.02 1.70 15.42; O114 8.25 -1.75 15.42; Ge115 8.83 2.48 16.62; Ge121 11.91 0.90 16.64; Ge126 9.35 -0.94 16.64; O127 9.33 4.26 16.82; O129 10.53 -2.40 16.67; O130 12.93 -0.67 16.67; O132 6.98 2.55 16.82; O133 10.72 2.38 16.58; O138 8.33 0.64 16.58; O139 10.52 0.13 18.03; O140 12.94 1.68 17.88; O144 8.29 -1.67 17.88; H146 10.92 -0.41 18.74; F147 9.16 2.02 18.50; H148 9.84 1.07 18.41", "the path's end": "O103 8.79 2.53 14.75; O109 10.62 -0.01 15.58; O110 13.03 1.73 15.40; O114 8.22 -1.74 15.40; Ge115 8.82 2.49 16.71; Ge121 11.92 0.94 16.61; Ge126 9.32 -0.95 16.61; O127 9.33 4.29 16.77; O129 10.51 -2.39 16.64; O130 12.92 -0.65 16.64; O132 6.95 2.57 16.77; O133 10.73 2.38 16.62; O138 8.32 0.64 16.62; O139 10.58 0.05 18.13; O140 12.94 1.68 17.87; O144 8.29 -1.68 17.87; H146 11.03 -0.58 18.74; F147 9.04 2.18 18.47; H148 10.07 0.76 18.60"}, "run_times": ["search for the lowest product with the learned potential PET-MAD and D3(BJ), 2 runs (146 to 148 atoms): 249 to 423 s each on 16 vCPUs (AMD EPYC, Intel Xeon).", "r²SCAN+rVV10 relaxation, with the learned potential PET-MAD choosing the steps, 9 runs (144 to 148 atoms): 64 to 150 s each on 16 vCPUs (AMD EPYC, AMD EPYC 9755, Intel Xeon, Intel Xeon 6975P-C).", "r²SCAN+rVV10 single point, with a search for lower electronic states, 12 runs (144 to 148 atoms): 47 to 139 s each on 16 vCPUs (AMD EPYC, AMD EPYC 9755, Intel Xeon).", "r²SCAN+rVV10 relaxation of a molecule in the DFT code, with the learned potential PET-MAD choosing the steps, 2 runs (2 to 3 atoms): 11 to 60 s each on 8 vCPUs (AMD EPYC, Intel Xeon).", "r²SCAN+rVV10 single point of a molecule in the DFT code, with a search for lower electronic states, 2 runs (2 to 3 atoms): 17 to 58 s each on 8 vCPUs (AMD EPYC, Intel Xeon).", "relaxations with the learned potential PET-MAD and D3(BJ), 2 runs (145 to 146 atoms): 132 to 244 s each on 8 vCPUs (Intel Xeon).", "search for the step's paths with the learned potential PET-MAD and D3(BJ) (148 atoms): 2,804 s on 16 vCPUs (AMD EPYC).", "starts for a second search with the learned potential PET-MAD and D3(BJ) (148 atoms): 313 s on 8 vCPUs (Intel Xeon).", "searches for saddles and their ends with a learned potential, and not DFT (148 atoms): 104 s on one shared H100.", "single points on a second search's paths with the learned potential PET-MAD and D3(BJ) (148 atoms): 85 s on 4 vCPUs (Intel Xeon).", "r²SCAN+rVV10 search for saddles and their ends in the DFT code, with the learned potential PET-MAD choosing the steps, 2 runs (148 atoms): 438 to 840 s each on 16 vCPUs (AMD EPYC, Intel Xeon).", "first guesses at the step's saddles with the learned potential PET-MAD and D3(BJ) (148 atoms): 418 s on 16 vCPUs (AMD EPYC).", "relaxations with a learned potential, and not DFT (145 atoms): 20 s on one shared H100.", "checks of the proposed structures with the learned potential PET-MAD and D3(BJ) (148 atoms): 45 s on 8 vCPUs (Intel Xeon).", "rev-vdW-DF2 single point, with a search for lower electronic states, 2 runs (145 to 146 atoms): 72 to 109 s each on 16 vCPUs (Intel Xeon).", "RPBE single point, with a search for lower electronic states, 2 runs (145 to 146 atoms): 42 to 57 s each on 16 vCPUs (AMD EPYC, Intel Xeon 6975P-C).", "HSE06-D3(BJ) single point, with a search for lower electronic states, 2 runs (145 to 146 atoms): 387 to 404 s each on 16 vCPUs (AMD EPYC, Intel Xeon 6975P-C).", "ωB97M-V single point, with a search for lower electronic states, 2 runs (145 to 146 atoms): 914 to 1,020 s each on 16 vCPUs (AMD EPYC, Intel Xeon).", "rev-vdW-DF2 single point of a molecule in the DFT code, with a search for lower electronic states, 2 runs (2 to 3 atoms): 9 to 25 s each on 8 vCPUs (AMD EPYC, Intel Xeon).", "RPBE single point of a molecule in the DFT code, with a search for lower electronic states, 2 runs (2 to 3 atoms): 6 to 14 s each on 8 vCPUs (AMD EPYC, Intel Xeon).", "HSE06-D3(BJ) single point of a molecule in the DFT code, with a search for lower electronic states, 2 runs (2 to 3 atoms): 12 to 23 s each on 8 vCPUs (AMD EPYC, Intel Xeon).", "ωB97M-V single point of a molecule in the DFT code, with a search for lower electronic states, 2 runs (2 to 3 atoms): 30 to 33 s each on 8 vCPUs (AMD EPYC).", "rev-vdW-DF2 single points on 4 structures in the DFT code, with a search for lower electronic states (148 atoms): 449 s on 16 vCPUs (AMD EPYC 9755).", "RPBE single points on 4 structures in the DFT code, with a search for lower electronic states (148 atoms): 317 s on 16 vCPUs (AMD EPYC 9755).", "HSE06-D3(BJ) single points on 4 structures in the DFT code, with a search for lower electronic states (148 atoms): 70 s on one H100.", "ωB97M-V single points on 4 structures in the DFT code, with a search for lower electronic states (148 atoms): 119 s on one H100.", "r²SCAN+rVV10 force constants by finite differences in the DFT code, 5 runs (145 to 148 atoms): 1,967 to 2,324 s each on 16 vCPUs (AMD EPYC 9755).", "r²SCAN+rVV10 force constants by finite differences in the DFT code, 2 runs (2 to 3 atoms): 25 to 37 s each on 8 vCPUs (AMD EPYC)."]}